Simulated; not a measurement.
{"formula": "HfS3", "space_group": "P2_1/m", "property": "spin–orbit splittings at the band edges", "method": {"name": "r²SCAN with spin–orbit coupling", "program": "dft", "known_error": "In our tests on 11 semiconductors with no atom heavier than tellurium, r²SCAN's split-off energies were typically 5% under the measured ones (in Carrier and Wei, arXiv:cond-mat/0403409), while its gaps are usually too narrow, and its spin splittings have had only one test against measurement (Sakano et al., arXiv:1205.3005)."}, "notes": ["The bands, and so the gap, were made self-consistent with spin–orbit coupling, with no atom moved.", "The crystal has an inversion, which with time reversal keeps every level twofold, so no band's spins are split.", "Coordinates of k are in the reciprocal axes of the conventional cell.", "The remaining notes are on the crystal's structure and ground state.", "The gap in r²SCAN+rVV10 is typically 20 to 30% too narrow, by our tests."], "structure": {"cell": {"a": 5.104, "b": 3.596, "c": 8.987, "beta": 97.43}, "sites": [["Hf", "2e", 0.2149, 0.25, 0.3453], ["S", "2e", 0.0302, 0.25, 0.8277], ["S", "2e", 0.6233, 0.25, 0.8301], ["S", "2e", 0.7377, 0.25, 0.4466]], "relaxed_in": "r²SCAN+rVV10", "starting_structure": "a calculated one from the Materials Project"}, "values": {"r²SCAN_gap_without_the_coupling_eV": 1.44, "r²SCAN_gap_with_the_coupling_eV": 1.44, "valence_top_at": "near k = (0.21, 0, −0.05)", "conduction_bottom_at": "zone-boundary point k = (0, 0, 0.5)", "valence_spin_splitting_meV": 0, "valence_spin_splitting_coefficient_α_eV_Å": 0, "conduction_spin_splitting_meV": 0, "conduction_spin_splitting_coefficient_α_eV_Å": 0}, "measured": ["Measured: band gap 1.95 eV.", "Measured: optical gap 2.8 eV (ZrSe3 type, optical absorption)."], "ground_state": {"method": "r²SCAN+rVV10", "program": "dft", "energy_above_hull_meV_per_atom": 0, "magnetic_order": "none"}, "notes_on_the_results": {"notes": ["Without the coupling, neither edge is a threefold level that lies clear of the other bands, so no split-off energy is given."]}, "run_times": {"this_property": ["r²SCAN single point, 2 runs (8 atoms): 3 s (60 k-points) and 7 s (252 k-points) on 4 vCPUs (AMD EPYC).", "r²SCAN single point with band energies, 3 runs (8 atoms, 60 k-points): from 4 s (bands at 11 k-points) to 8 s (bands at 126 k-points) on 4 vCPUs (AMD EPYC), summing to 17 s.", "r²SCAN+SOC single point with band energies (8 atoms, 60 k-points, with a search for the band edges): 83 s on 16 vCPUs (AMD EPYC).", "Together these used 24 vCPU-minutes."]}}